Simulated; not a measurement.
{"formula": "C10H14B2CdCl4N2O4", "space_group": "P-1", "property": "point defect", "of": {"defect": "B vacancy"}, "method": {"name": "r²SCAN+rVV10 supercell at one k-point, searched from several starting structures in PBEsol, corrected for its size, and set against HSE06's band edges", "program": "VASP 6.6.1, with our DFT code for the band edges and the permittivity, and pydefect 0.10.1 for the correction"}, "notes": ["Charges from +3 to −1 were calculated, in a supercell of 111 atoms whose images lie 9.3 Å apart. There, at one mean-value k-point, away from Γ, VASP relaxed 15 defect structures with PBEsol, and then, with r²SCAN+rVV10, the best at each charge that the defect held. A relaxation stops, often at its first step in the second functional, once it is predicted to gain under 4 meV more in the first or 8 meV in the second, and that gain is counted. One that runs out of steps may have up to 50 meV left. The size correction (after Kumagai and Oba) uses a static permittivity of 4.4 to 6.0 by axis.", "Only the nearest neighbours are listed, so longer bonds may be left out.", "The remaining notes are on the crystal's structure and ground state.", "The gap in r²SCAN+rVV10 is typically 20 to 30% too narrow, by our tests."], "caution": "Some of these results are doubtful; see the notes after them.", "structure": {"cell": {"a": 3.756, "b": 7.839, "c": 14.106, "alpha": 84.73, "beta": 81.66, "gamma": 79.11}, "sites": [["N", "2i", 0.4742, 0.3855, 0.7794], ["H", "2i", 0.0525, 0.0433, 0.3113], ["H", "2i", 0.1099, 0.1098, 0.5451], ["H", "2i", 0.3062, 0.5107, 0.4519], ["H", "2i", 0.3257, 0.2248, 0.2034], ["H", "2i", 0.399, 0.2821, 0.8232], ["H", "2i", 0.4707, 0.5243, 0.897], ["H", "2i", 0.5124, 0.7512, 0.3394], ["Cd", "1a", 0, 0, 0], ["B", "2i", 0.1851, 0.1916, 0.409], ["C", "2i", 0.3037, 0.345, 0.3378], ["C", "2i", 0.3574, 0.4962, 0.3755], ["C", "2i", 0.3621, 0.3369, 0.2381], ["C", "2i", 0.4678, 0.6306, 0.3156], ["C", "2i", 0.4767, 0.4737, 0.1805], ["O", "2i", 0.0696, 0.0523, 0.3799], ["O", "2i", 0.198, 0.2047, 0.5034], ["Cl", "2i", 0.0953, 0.0449, 0.8088], ["Cl", "2i", 0.3858, 0.2373, 0.0027]], "relaxed_in": "r²SCAN+rVV10", "starting_structure": "a measured one from the Crystallography Open Database"}, "values": {"stable_charges": null, "transition_levels": null, "formation_energy_with_fermi_level_at_valence_band_top_eV": null, "formation_energy_with_fermi_level_in_mid_gap_eV": null}, "ground_state": {"method": "r²SCAN+rVV10", "program": "our DFT code", "energy_above_hull_meV_per_atom": 184, "magnetic_order": "none"}, "notes_on_the_results": {"notes": ["The band edges are HSE06's, by our DFT code, 3.6 eV apart. Aligned by the mean electrostatic potential, HSE06's valence-band top lies 0.53 eV below r²SCAN+rVV10's, and its conduction-band bottom 0.39 eV above r²SCAN+rVV10's, whose gap is 2.65 eV with the supercell's settings. Unless it is said below, a deep level stays put while those edges move, so its depth changes by that edge's shift.", "The defect's levels aren't settled, since at a charge of +3 and +1 a run didn't finish or didn't settle.", "The study goes on without counting those runs of the defect, so none of the numbers below is settled. That leaves no calculated state at a charge of +3, though one there may be stable. It may lie far lower, so any formation energy below may be far too high, and any charge beyond those that were calculated is a guess. As the Fermi level rises through the gap, the defect's charge goes from 0 to −1. (0/−1) lies 1.44 eV above the valence-band top and 2.13 eV below the conduction-band bottom: its hole traps itself on a pair of Cl that were 3.72 Å apart. That comes from the closed shell's own orbital, counted from the band edge, which avoids the self-interaction that spreads such a carrier. This level moves with that edge, so HSE06's shift is no part of its depth.", "At a charge of −1, one H atom nearby moves 2.0 Å, into the empty site, and then has 1 O at 1.06 Å, and one C and one O have formed a bond of 1.32 Å. At a charge of 0 the defect has the trapped hole. It is shared by two Cl, which close from 3.72 to 2.73 Å and hold 49% and 46% of its orbital.", "Formation energy, not settled: 0.88 eV with the Fermi level in mid-gap (1.23 eV at the valence-band top and −0.90 eV at the conduction-band bottom), with a chemical potential, counted from the element at 0 K, of −2.56 eV for B, in equilibrium with elemental C, solid CH₄ from the Materials Project, solid HBO₂ from the Materials Project and solid H₃BO₃ from the Materials Project. By these energies the crystal can't form from Cl₂, H₂, N₂ and O₂ at 1000 K and 1 bar (−1.20 eV for Cl, −0.71 eV for H, −1.03 eV for N and −1.10 eV for O), so, of the growths that its competing phases allow, the one that needs the least of those gases is taken, whether or not it is the best. Under the conditions that favour it least, it costs 0.22 eV more. Where the energy is below zero, the defect would form until it had moved the Fermi level. These energies put the crystal 184 meV per atom above its competing phases of other formulas, so it is taken as level with them, which narrows the chemical potentials' range or fixes them.", "At a charge of 0 the defect can capture an electron from the conduction-band bottom, which frees 2.13 eV. Its luminescence isn't settled, since its levels aren't, so these numbers are only for information. The atoms then move, by 6.7 amu^½ Å in mass-weighted distance, and give 1.53 eV to phonons, so the emission peaks at 0.60 eV. Of that relaxation, 0.28 eV is the correction for the cell's size, mostly for the ions' polarisation beyond it. The motion and its forces are only those within the cell. By the forces that set off that motion, the phonons' mean energy is 62 meV, and so the Huang–Rhys factor is 25. That makes the band 0.73 eV wide at half its height in the cold, and 0.79 eV at 300 K. The two states' parabolas cross 0.06 eV up, which is the classical barrier to capture without light. Any error in HSE06's gap passes into these energies.", "At a charge of +3 and +1 at least one starting structure didn't settle, or rearranged the whole cell, and is left out."], "on_the_method": {"known_error": "This sort of defect wasn't checked systematically, but donors' levels deeper than 0.1 eV were 0.4 eV from measured ones on average, and anion vacancies' 0.6 eV; formation energies were 0.5 eV off for Schottky and Frenkel pairs, nearly all in halides, and a like calculation of neutral oxygen vacancies was 0.8 eV off."}}, "run_times": {"this_property": ["Our DFT code, r²SCAN single point, 2 runs (37 atoms): 8 s (24 k-points) and 15 s (108 k-points) on 16 vCPUs (AMD EPYC).", "Our DFT code, r²SCAN single point with band energies, 3 runs (37 atoms, 24 k-points): from 8 s (bands at 15 k-points) to 13 s (bands at 94 k-points) on 16 vCPUs (AMD EPYC), summing to 30 s.", "Our DFT code, HSE06 single point with band energies (37 atoms, 24 k-points, bands at 4 k-points): 4.9 min on 16 vCPUs (AMD EPYC).", "Our DFT code, r²SCAN single point with band energies (37 atoms, 56 k-points, bands at 4 k-points): 7 s on 16 vCPUs (AMD EPYC).", "Our DFT code, r²SCAN DFPT Γ-point phonons, permittivity and Born charges with their ground state (37 atoms, 42 k-points, further k-points of its own for the field's response): 89 s on 16 vCPUs (AMD EPYC).", "pydefect, finite-size charge corrections, 21 runs: 2 to 4 s each on 4 vCPUs (AMD EPYC), summing to 58 s.", "Its runs, timed or not, include those on the perfect crystal, and any on an element, but not those behind its hull of competing phases."]}}